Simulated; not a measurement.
{"formula": "LaPtIn3", "space_group": "I4mm", "property": "electric field gradients and quadrupole couplings", "method": {"name": "r²SCAN", "program": "dft", "known_error": "These runs use's own PAW data, which differ from the ground state's."}, "notes": ["The gradients are for atoms at rest. Vzz is the tensor's principal value of largest size. A coupling is the size of eQVzz/h, for the isotope's tabulated quadrupole moment Q (Stone, IAEA, INDC(NDS)-0833, 2021). A site's number counts its element's sites in the structure's order.", "Spin–orbit coupling is left out, which can move the gradients at and beside Pt and In. In our tests it moved some heavy elements' by next to nothing, and Bi's in Bi₂Se₃ by over half.", "At La, In1 and In2, a coarser mesh of k-points may change the gradient by up to a quarter, or by 0.04 × 10²¹ V/m² where it is small.", "We haven't compared a gradient at Pt with measurement, so the known error doesn't cover it."], "caution": "Some of these results are doubtful; see the notes after them.", "values": {"sites": {"La": {"Vzz_1e21_V_per_m2": 10.4, "asymmetry": 0.0, "isotope": "139La", "quadrupole_coupling_size_MHz": 51.9, "highest_NQR_line_MHz": 11.1}, "Pt": {"Vzz_1e21_V_per_m2": -2.41, "asymmetry": 0.0, "Vzz_axis": "along c (towards a neighbouring In)"}, "In1": {"Vzz_1e21_V_per_m2": -6.37, "asymmetry": 0.0, "isotope": "115In", "quadrupole_coupling_size_MHz": 119, "highest_NQR_line_MHz": 19.8}, "In2": {"Vzz_1e21_V_per_m2": 10.3, "asymmetry": 0.09, "isotope": "115In", "quadrupole_coupling_size_MHz": 193, "highest_NQR_line_MHz": 32.1}}}, "structure": {"cell": {"a": 4.547, "c": 12.023}, "sites": [["La", "2a", 0, 0, 0], ["Pt", "2a", 0, 0, 0.3895], ["In", "2a", 0, 0, 0.606], ["In", "4b", 0, 0.5, 0.2656]], "relaxed_in": "r²SCAN", "starting_structure": "a calculated one from the Open Quantum Materials Database"}, "ground_state": {"method": "r²SCAN", "program": "dft", "energy_above_hull_meV_per_atom": 34, "magnetic_order": "none"}, "notes_on_the_results": {"notes": ["At Pt, a coarser mesh of k-points changes the gradient by 10%.", "By Löwdin's projections in the DFT code, Pt's d orbitals hold 9.10 electrons, and dxy + dx²−y² − (dxz + dyz)/2 − dz² is −0.01, with z along the axis of Vzz. These counts move charge from anions to cations, so they compare only between sites with like neighbours, and to about 0.03 electron. A positive imbalance makes Vzz more positive, but uneven p orbitals, which aren't counted, often outweigh it.", "The gradient at Pt is what is left of large parts that cancel.", "The remaining notes are on the crystal's structure and ground state.", "Another structure of this formula, one built by analogy with a form of SmPtIn₃, in space group Pm-3n, lies 24 meV per atom below the crystal."]}, "run_times": {"this_property": ["r²SCAN single point with electric field gradients (5 atoms, 3,200 k-points): 42 s on 4 vCPUs (Intel Xeon).", "r²SCAN single point with electric field gradients on a coarser k-mesh as a check (5 atoms, 1,600 k-points): 26 s on 4 vCPUs (Intel Xeon).", "r²SCAN single point (5 atoms, 800 k-points): 53 s on 4 vCPUs (Intel Xeon).", "Together these used 8.1 vCPU-minutes."]}}